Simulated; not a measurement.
{"step": "Cu(iPr-amd)* + O* → Cu(CH3CH(CH3)NC(CH3)NC(CH3)CH3)* + OH*", "abbreviations": {"iPr-amd": "N,N'-diisopropylacetamidinate, C8H17N2"}, "face": "Cu(111)", "about": "Part of a network of reactions for the thermal atomic layer deposition of Cu on itself. The slab was cut from the crystal at rev-vdW-DF2's lattice (a = 3.608 Å), and is 6.2 Å thick, with its lowest 50% of atoms held. In rev-vdW-DF2's tests of this slab with Cl, CO and an adatom, a finer k-mesh than the energies' moved an energy of adsorption by up to 0.02 eV (1.4%), a wider cell (where the site was the same) by 0.03 eV (2.2%), and more held layers by 0.04 eV (3.0%), where the percentages are of those energies' mean size.", "method": "Plane-wave PAW DFT in our DFT code. rev-vdW-DF2 made the structures and vibrations, from starts that learned potentials proposed, and r²SCAN+rVV10, optB88-vdW and RPBE are single points on those structures. optB88-vdW is close kin to rev-vdW-DF2, so their agreement shows little, and RPBE has no dispersion, so it binds large fragments too weakly. A star marks what is adsorbed. Each fragment is alone in its cell on a clean face, where a film that grows is crowded and rough. Energies are electronic, with no zero-point energy unless they say so. The slab is Cu100, with its lowest 50 atoms held, in a cell of 1.41 nm² by 25 Å, with a dipole correction. Its k-mesh is 2×2 shifted for structures and 3×3 shifted for energies, which are extrapolated from a Gaussian smearing of 0.2 eV. Each energy had a search for lower electronic states. rev-vdW-DF2's also tested for a magnet, and the other methods have spin only where it found one. Wavenumbers are with the slab held still, so by the reduced mass the stretch of a bond to one of its atoms is too low, by up to about half where that atom is much the lighter. Reactants and products are each at their lowest found, and apart, from runs that aren't among those timed here. For a metal complex that any cycle doses, a whole silane, H2, O2, O3 and N2O, that is only among the forms in which it lands from the gas. Atoms count as bonded within 1.22 times the sum of their covalent radii plus 0.1 Å, and hollows of different stacking aren't told apart.", "search": "The learned potential PET-MAD began 18 scans and 40 guesses with the bonds half made, and refined the lowest, which it also tried at 24 other places. Another learned potential climbed from 32 copies of the lowest tops. DFT tried 3 of the lowest paths, and a lower one may exist. Moves between sites and conformers are taken to be faster than the step. One calculator jumped between all these structures, which is the likely cause of any warning on its trajectory's energy.", "known_errors": ["Against 15 barriers of small molecules on Ru, Rh, Ir and NiAl, derived from measurements (three are those of functionals that match molecular beams, one of them RPBE), the mean absolute error was 0.41 eV (46% of the mean size) in rev-vdW-DF2, 0.50 (55%) in r²SCAN+rVV10, 0.35 (39%) in optB88-vdW and 0.16 (18%) in RPBE. On average rev-vdW-DF2 put the 7 from the gas 0.56 eV (77%) too low, the 5 splittings on the surface 0.29 eV (31%) too low and the 3 recombinations 0.28 eV (22%) too high. In rev-vdW-DF2, 29 differences between them of over 0.2 eV (0.87 on average) were 58% off, and 86% had the right sign. So rev-vdW-DF2 missed our pass mark (0.2 eV and 25%, with differences under 50% off and 85% right in sign). RPBE met it. Trends between faces are barely tested. No measured case had a halogen, a precursor or a large ligand, or was on Mo or a silicide.", "In all 26 whole reactions that were checked against tabulated enthalpies (of metal halides, carbonyls and RuO₄), all four methods put the way from the gaseous precursor to the film too far uphill, by a mean 1.6 to 1.9 eV a molecule (47% to 57% of the mean size). Their spread doesn't show this error, and how it's shared among the steps is unknown.", "A random 162 steps were searched again on PET-MAD alone, about three times as hard and from another seed. In rev-vdW-DF2 its top was over 0.1 eV lower (about 14% of a typical barrier) in 24, and that much higher in 11. Only 10 of the lower ones were converged saddles that lead to the products, and those were at most 0.5 eV lower.", "As a test of the program alone, VASP made r²SCAN+rVV10 single points on the same structures for 1099 steps of smaller fragments without spin. Its barriers differed from our DFT code's by a mean 0.004 eV (0.6% of their mean size), and by at most 0.03."], "outcome": "The top is a saddle that was converged on DFT's forces, with a negative curvature along its mode. DFT relaxations from its two sides gave the structures before and after it. Those could stop at 0.05 eV/Å, so either may be a shelf and no true minimum.", "top_above_the_reactants_eV": {"rev-vdW-DF2": 0.7, "r²SCAN+rVV10": 0.88, "optB88-vdW": 0.74, "RPBE": 0.41, "range": "0.47 eV, 69% of their mean size (0.18 eV without RPBE)"}, "reaction_energy_eV": {"rev-vdW-DF2": -0.63, "r²SCAN+rVV10": -0.54, "optB88-vdW": -0.59, "RPBE": -1.11, "range": "0.57 eV, 79% of their mean size (0.09 eV without RPBE)", "signs": "agree"}, "rates": {"about": "By transition-state theory, at kT/h over the highest in free energy of the top and the two sides, with no tunnelling, diffusion or count of equivalent paths. Where two fragments meet, a constant is per site, and is to be multiplied by both coverages. The adsorbate's atoms vibrate harmonically on a rigid slab, with imaginary modes and those under 50 cm⁻¹ raised to that, which understates the entropy of what is loosely bound.", "°C": [200, 300, 400], "forward": {"rev-vdW-DF2_zero_point_change_to_the_top_eV": -0.17, "rev-vdW-DF2_prefactor_over_the_top_at_300_°C_per_s": "2.3e+13", "log10_rate_constant_per_s": {"rev-vdW-DF2": [7.6, 8.7, 9.5], "r²SCAN+rVV10": [5.7, 7.1, 8.1], "optB88-vdW": [7.1, 8.3, 9.1], "RPBE": [10.7, 11.2, 11.6], "range": [5.0, 4.1, 3.5], "range_without_RPBE": [1.9, 1.6, 1.4]}}, "backward": {"rev-vdW-DF2_zero_point_change_to_the_top_eV": -0.13, "rev-vdW-DF2_prefactor_over_the_top_at_300_°C_per_s": "5.4e+11", "log10_rate_constant_per_s": {"rev-vdW-DF2": [-1.0, 1.2, 2.7], "r²SCAN+rVV10": [-2.0, 0.3, 2.0], "optB88-vdW": [-1.1, 1.1, 2.6], "RPBE": [-3.1, -0.5, 1.3], "range": [2.1, 1.7, 1.4], "range_without_RPBE": [1.0, 0.9, 0.7]}}}, "in_rev-vdW-DF2": {"apart": {"Cu(iPr-amd)*": "Cu to 3 Cu; N to 1 Cu", "O*": "O to 3 Cu", "Cu(CH3CH(CH3)NC(CH3)NC(CH3)CH3)*": "Cu to 3 Cu", "OH*": "O to 3 Cu"}, "along_the_path": {"before": {"eV_against_the_top_on_the_structures_mesh": -0.43, "parting_C8–H9_Å": 1.12, "forming_H9–O29_Å": 3.88, "bonded": "Cu to 3 Cu; O to 3 Cu"}, "top": {"eV_against_the_top_on_the_structures_mesh": 0.0, "parting_C8–H9_Å": 1.28, "forming_H9–O29_Å": 1.32, "bonded": "Cu to 3 Cu; O to 3 Cu"}, "after": {"eV_against_the_top_on_the_structures_mesh": -1.18, "parting_C8–H9_Å": 4.62, "forming_H9–O29_Å": 0.97, "bonded": "Cu to 3 Cu; O to 3 Cu"}}, "at_the_top": {"bonds_to_the_slab_Å": {"Cu1–Cu(s)": [2.4, 2.42, 2.52], "O29–Cu(s)": [1.94, 1.94, 1.96]}, "own_bonds_Å": {"C2–C6": 1.5, "Cu1–N7": 2.11, "C6–N7": 1.35, "N7–C8": 1.39, "C8–H9": 1.28, "C8–C10": 1.52, "C8–C14": 1.53, "Cu1–N18": 1.99, "C6–N18": 1.33, "N18–C19": 1.45, "C19–C21": 1.53, "C19–C25": 1.53}, "bader_charge_e": -0.64, "bader_charges_e": {"Cu1": 0.4, "C2": 0.02, "C6": 1.0, "N7": -1.11, "C8": 0.33, "C10": 0.02, "C14": 0.03, "N18": -1.1, "C19": 0.38, "C21": 0.02, "C25": 0.02, "O29": -0.98}, "work_function_eV": {"clean": 5.04, "with_it": 4.02}, "d_band_centre_of_the_bonded_atoms_when_clean_eV": -2.45, "largest_move_of_a_slab_atom_Å": 0.14, "wavenumbers_cm-1": "1016i 30 35 45 57 71 72 85 123 128 133 139 146 167 184 212 219 242 269 291 301 329 331 343 368 380 417 449 478 536 565 630 692 761 805 861 891 904 916 924 951 1004 1009 1053 1088 1103 1132 1149 1156 1214 1226 1270 1285 1305 1333 1334 1347 1352 1355 1396 1413 1414 1416 1418 1427 1433 1439 1441 1446 1459 1483 2873 2893 2902 2906 2921 2958 2963 2977 2983 2992 3005 3010 3016 3019 3025 3074", "structure_Å": "Cu1 0.00 0.00 1.93; C2 -1.54 0.11 5.59; H3 -2.62 -0.10 5.53; H4 -1.09 -0.69 6.21; H5 -1.39 1.06 6.11; C6 -0.90 0.12 4.23; N7 -0.61 1.24 3.52; C8 -1.20 2.50 3.55; H9 -1.78 2.60 2.42; C10 -0.18 3.62 3.45; H11 0.57 3.39 2.67; H12 0.36 3.74 4.40; H13 -0.66 4.58 3.19; C14 -2.38 2.82 4.47; H15 -2.85 3.75 4.12; H16 -3.14 2.03 4.46; H17 -2.06 3.00 5.51; N18 -0.47 -0.97 3.61; C19 -0.69 -2.32 4.08; H20 -0.68 -2.33 5.18; C21 0.44 -3.22 3.58; H22 1.42 -2.84 3.92; H23 0.31 -4.25 3.94; H24 0.45 -3.24 2.48; C25 -2.06 -2.84 3.61; H26 -2.88 -2.21 3.98; H27 -2.23 -3.87 3.96; H28 -2.10 -2.84 2.51; O29 -2.31 2.82 1.23; Cu(s) -1.10 -0.91 -0.03; Cu(s) 1.44 -0.86 0.06; Cu(s) 0.23 1.36 -0.03; Cu(s) -3.71 3.61 0.11; Cu(s) -2.36 1.25 0.08; Cu(s) -1.02 3.63 0.02"}}, "notes": ["Whatever has over nine atoms other than H is in a wider cell than the rest. Each energy is taken against its own cell's clean slab."], "run_times": ["a search for a fragment's poses with the learned potential PET-MAD (128 atoms): 1,737 s on 16 vCPUs (AMD EPYC).", "a search for a step's saddles with the learned potential PET-MAD (129 atoms): 1,448 s on 16 vCPUs (Intel Xeon).", "rev-vdW-DF2 search for a saddle and its ends in our DFT code, with the learned potential PET-MAD choosing the steps (129 atoms): 2,626 s on 16 vCPUs (AMD EPYC).", "rev-vdW-DF2 relaxation of a slab in our DFT code (100 atoms): 52 s on 16 vCPUs (AMD EPYC).", "rev-vdW-DF2 single point on a slab in our DFT code, with a search for lower electronic states, 3 runs (100 to 129 atoms): 39 to 812 s each on 16 vCPUs (AMD EPYC, Intel Xeon).", "r²SCAN+rVV10 single point on a slab in our DFT code, with a search for lower electronic states, 2 runs (100 to 129 atoms): 264 to 387 s each on 16 vCPUs (AMD EPYC).", "optB88-vdW single point on a slab in our DFT code, with a search for lower electronic states, 2 runs (100 to 129 atoms): 138 to 194 s each on 16 vCPUs (AMD EPYC, Intel Xeon).", "RPBE single point on a slab in our DFT code, with a search for lower electronic states, 2 runs (100 to 129 atoms): 118 to 121 s each on 16 vCPUs (Intel Xeon).", "searches for saddles and their ends with a learned potential, and not DFT (129 atoms): 48 s on one shared H100.", "rev-vdW-DF2 force constants of an adsorbate by finite differences in our DFT code, 5 runs (129 atoms): 1,228 to 3,603 s each on 16 vCPUs (AMD EPYC, Intel Xeon)."]}